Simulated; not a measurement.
{"formula": "Li2AgPaS4", "space_group": "P2/m", "property": "effective masses", "method": {"name": "r²SCAN without spin–orbit coupling or phonons, as the bare bands' conductivity masses, averaged over each edge's carriers at 300 K", "program": "The DFT code and BoltzTraP2 26.3.1"}, "notes": ["A carrier's mass is the harmonic mean over directions.", "The distance to the next band is the least at one k-point, among the states within 0.1 eV of the edge.", "Values are capped at 50 mₑ. A heavier mass is only rough, and the interpolation's noise can make it far too light.", "In reality an actinide's 5f bands are much changed by spin–orbit coupling and by correlation, which are left out, so the figures for any edge that is made of them are only a rough guide.", "Coordinates of k are in the reciprocal axes of the conventional cell.", "The remaining notes are on the crystal's structure and ground state.", "Few compounds of Pa have been made, so a missing competing phase is likelier than usual.", "r²SCAN puts Cu's and Ag's filled d levels too high, so such a compound's gap is typically 0.6 to 1.1 eV too narrow, and can close.", "With spin–orbit coupling a gap in r²SCAN is usually too narrow, so it needn't be nearer the real one than the gap without."], "caution": "Some of these results are doubtful; see the notes after them.", "values": {"electron_mass_mₑ": 8.2, "electron_masses_by_direction_mₑ": {"along b": 5.1, "along [101]": 6.2, "along [10−1]": "over 50"}, "electron_density_of_states_mass_mₑ": 11, "effective_density_of_conduction_states_at_300_K_per_cm3": 9.7e+20, "conduction_bottom_at": "zone-boundary point k = (0.5, 0.5, −0.5)", "distance_to_the_next_conduction_band_eV": 0.13, "hole_mass_mₑ": 0.57, "hole_masses_by_direction_mₑ": {"at 17° from [10−1]": 0.29, "at 15° from [101]": 0.96, "along b": 1.3}, "hole_density_of_states_mass_mₑ": 0.7, "effective_density_of_valence_states_at_300_K_per_cm3": 1.5e+19, "valence_top_at": "zone-boundary point k = (0.5, 0.5, −0.5)", "distance_to_the_next_valence_band_eV": 0.44}, "structure": {"cell": {"a": 6.35, "b": 3.998, "c": 6.508, "beta": 107.31}, "sites": [["Li", "1a", 0, 0, 0], ["Li", "1e", 0.5, 0.5, 0], ["Ag", "1f", 0, 0.5, 0.5], ["Pa", "1g", 0.5, 0, 0.5], ["S", "2m", 0.2613, 0, 0.7556], ["S", "2n", 0.265, 0.5, 0.2529]], "relaxed_in": "r²SCAN", "starting_structure": "a calculated one from the Alexandria database"}, "ground_state": {"method": "r²SCAN", "program": "dft", "energy_above_hull_meV_per_atom": 30, "magnetic_order": "none"}, "notes_on_the_results": {"notes": ["Electrons, whose edge lies at the zone-boundary point k = (0.5, 0.5, −0.5): 5.11 mₑ along b, 6.19 along [101] and 120 along [10−1], with a harmonic mean of 8.21. Their density-of-states mass, with all bands and valleys, is 11.4 mₑ. At the edge's own wavevector, the next band lies 0.20 eV higher. Among the states within 0.1 eV of the edge, that vertical distance falls to about 0.13 eV.", "HSE06 puts the conduction bottom near k = (0.5, 0.25, −0.5), so the electrons' masses may differ from these.", "The gap of these bands, 0.59 eV, is well under HSE06's with spin–orbit coupling, 1.33, so a light band's mass is probably too light."], "on_the_method": {"known_error": "We have no test on bands as narrow as its electrons', whose masses depend strongly on the functional, and whose real carriers often hop as small polarons."}}, "run_times": {"this_property": ["r²SCAN single point with band energies (8 atoms, 128 k-points, bands at 100 k-points): 15 s on 4 vCPUs (Intel Xeon).", "r²SCAN single point with band energies, 4 runs (8 atoms, 128 k-points): from 7 s (bands at 271 k-points) to 11 s (bands at 320 k-points) on 16 vCPUs (Intel Xeon), summing to 37 s.", "BoltzTraP2, band interpolation and Boltzmann transport (8 atoms, 5 bands, 631 irreducible k-points): 7 s on 4 vCPUs (AMD EPYC).", "Together these used 11 vCPU-minutes."]}}